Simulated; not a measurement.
{"formula": "Ti4BN2", "space_group": "Cmcm", "property": "dilute substitutional solute", "of": {"solute": "Ag"}, "method": {"name": "r²SCAN supercell, relaxed in a fixed cell and corrected for its strain", "program": "dft", "known_error": "In pure non-magnetic metals, plain r²SCAN missed 22 measured heats of solution by 0.13 eV on average and up to 0.5, 32 changes of volume by 0.6 Å³ and up to 3.8, with transition metals' the worst, and 18 bindings with a vacancy by 0.07 eV and up to 0.2, and all three heats at saturation were 0.3 to 0.7 eV too high; no compound was checked."}, "notes": ["One atom of Ag took the place of one of B or Ti or N in a supercell of 98 atoms that repeats every 9.9 Å, and the atoms were relaxed in the fixed cell. Each of five unlike sites was calculated.", "An element's sites are numbered in the order in which the structure lists them."], "values": {"replaces": "B", "heat_of_solution_from_its_element_eV": 1.94, "chemical_potential_of_the_replaced_atom_for_that_heat_from_its_element_eV": -1.49, "heat_of_solution_at_saturation_eV": 1.94, "change_of_volume_Å3_per_solute_atom": 13.1}, "structure": {"cell": {"a": 3.047, "b": 9.879, "c": 10.212}, "sites": [["Ti", "4a", 0, 0, 0], ["Ti", "4c", 0, 0.4421, 0.25], ["Ti", "8f", 0, 0.2697, 0.6158], ["B", "4c", 0, 0.1064, 0.25], ["N", "8f", 0, 0.3642, 0.0632]], "relaxed_in": "r²SCAN", "starting_structure": "a calculated one from the Alexandria database"}, "ground_state": {"method": "r²SCAN", "program": "dft", "energy_above_hull_meV_per_atom": 26, "magnetic_order": "none"}, "notes_on_the_results": {"notes": ["Its heat of solution on B is 1.94 eV, counted from fcc Ag (space group Fm-3m). By these energies the host lies above a mixture of other phases, and so can't grow in equilibrium. The conditions that those would set stand in for its growth, with a chemical potential, counted from the element at 0 K, of −1.49 eV for B. The heat would be 3.56 eV on Ti2, 3.89 eV on Ti3, 4.79 eV on Ti1 and 5.22 eV on N. None of the compounds of Ag that were calculated would form first in that growth, so the heat at saturation is the same. The higher the heat at saturation, the less dissolves. The host lies 26 meV per atom above its competing phases of other formulas, and is taken as level with them for the chemical potentials, which is a convention: setting them by the host and some of those phases could move a heat by many times that much.", "With the Ag on B, relaxing moves the nearest atoms: 6 Ti by 0.17 Å outwards on average. The Ag stays on the site, and as nearest neighbours has 8 Ti at 2.46 to 2.89 Å. By the cell's stress and the host's bulk modulus, each atom of Ag would swell the crystal by 13.1 Å³, or 119% of a mean atom's volume. For the fixed cell's strain, 0.08 eV has been taken off its energy there. For a large misfit, larger cells changed the heats by up to 0.2 eV in our three tests, and may change them by more. The Ag has next to no moment.", "On Ti2 the Ag would change the volume by +2.7 Å³, and has 2 B at 2.20 Å and 2 N at 2.31 Å. On Ti3 it would change the volume by +4.1 Å³, and has 2 B at 2.28 Å, 3 N at 2.28 to 2.46 Å and 1 Ti at 2.61 Å. On Ti1 it would change the volume by +5.3 Å³, and has 4 N at 2.29 Å. On N it would change the volume by +17.3 Å³, ends 0.86 Å off the site, and has 4 Ti at 2.27 to 2.65 Å and 1 B at 2.38 Å.", "No site between the atoms was calculated. Each cell was relaxed again after the Ag had been pushed 0.3 Å off its place, so that no symmetry could hold it. That gained no more than 0.02 eV. A lower form may still have been missed. Zero-point motion and the entropy of vibrations are left out."]}, "run_times": {"this_property": ["Choice of a supercell: 2 s on 16 vCPUs (AMD EPYC).", "r²SCAN single point (14 atoms, 1,008 k-points): 2.2 min on 4 vCPUs (Intel Xeon 6975P-C).", "r²SCAN single point, 11 runs: from 39 s (14 atoms, 1,008 k-points) to 4.6 min (98 atoms, 3×3×3 k-mesh, spin-polarised) on 16 vCPUs, summing to 29 min.", "r²SCAN single point (14 atoms, 1,008 k-points): 4 s on one H100 GPU.", "r²SCAN relaxation in a fixed cell, 15 runs (98 atoms, 3×3×3 k-mesh): from 29 s (4 steps) to 5.0 min (10 steps) on 16 vCPUs, summing to 29 min.", "Together these used 16 vCPU-hours and 4 s of an H100.", "Its runs, timed or not, include those on the perfect crystal, but not any shared ones behind its elements' energies and its competing phases."]}}